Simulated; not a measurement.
{"formula": "CdZn4O5", "space_group": "I-4m2", "property": "point defect", "of": {"defect": "O vacancy", "site": ["O", "4f", 0, 0.5, 0.0615]}, "method": {"name": "DD-RSH-CAM supercell at one k-point, with the atoms held where r²SCAN left them after a search in PBEsol, and corrected for its size", "program": "VASP 6.6.1, with our DFT code for the band gap and the permittivities, and pydefect 0.10.1 for the correction", "known_error": "Seven anion vacancies' levels were 0.2 eV from measured ones on average."}, "notes": ["The remaining notes are on the crystal's structure and ground state.", "The gap of an oxide of Zn, Cd, In or tetravalent Sn in r²SCAN is often half the real one."], "caution": "Some of these results are doubtful; see the notes after them.", "structure": {"cell": {"a": 3.276, "c": 23.46}, "sites": [["Cd", "2a", 0, 0, 0], ["Zn", "4e", 0, 0, 0.2028], ["Zn", "4e", 0, 0, 0.3914], ["O", "2c", 0, 0.5, 0.25], ["O", "4f", 0, 0.5, 0.0615], ["O", "4f", 0, 0.5, 0.6557]], "relaxed_in": "r²SCAN", "starting_structure": "a calculated one, made by putting other elements into a structure from the Materials Project or the Crystallography Open Database and relaxing it with the learned potential PET-OMat"}, "values": {"host_band_gap_eV": 2.91, "stable_charges": [2, 1, 0], "further_charges_may_be_stable": true, "transition_levels": [{"charges": "+2/+1", "above_valence_band_eV": 1.78, "below_conduction_band_eV": 1.12}, {"charges": "+1/0", "above_valence_band_eV": 1.8, "below_conduction_band_eV": 1.11}]}, "ground_state": {"method": "r²SCAN", "program": "our DFT code", "energy_above_hull_meV_per_atom": 38, "magnetic_order": "none"}, "notes_on_the_results": {"notes": ["Charges from +2 to 0 were calculated, in a supercell of 90 atoms whose images lie 9.8 Å apart. There, at one mean-value k-point, away from Γ, VASP relaxed eight defect structures with PBEsol, and then, with r²SCAN, the best at each charge that the defect held. A relaxation stops, often at its first step in the second functional, once it is predicted to gain under 4 meV more in the first or 8 meV in the second, and that gain is counted. One that runs out of steps may have up to 50 meV left. The size correction (after Kumagai and Oba) uses a static permittivity of 10.1 to 10.4 by axis. Of three sites it is on the one that is lowest at a charge of +2, by 0.01 and 0.05 eV in PBEsol. Its other charges were started only there, and on another site its levels may differ.", "VASP then ran DD-RSH-CAM on three of the defect's structures and on the perfect cell, with the atoms held. Those are the states that were stable in r²SCAN or might become so, and the hybrid hasn't tested any other charge. The valence-band top is the perfect cell's highest level, moved by r²SCAN's step from its k-point to the true top, and the gap of 2.9 eV is DD-RSH-CAM's by our DFT code. DD-RSH-CAM's share of exact exchange falls from 100% at short range to 19% at long range, which is the inverse of the crystal's electronic permittivity, and is half way between at 0.4 Å.", "As the Fermi level rises through the gap, the defect's charge goes from +2 to +1, then 0. (+2/+1) lies 1.78 eV above the valence-band top and 1.12 eV below the conduction-band bottom. (+1/0) lies 1.80 eV above the valence-band top and 1.11 eV below the conduction-band bottom. No negative state was found to be stable in the gap.", "Counting from the valence-band top, the study from r²SCAN's energies, in HSE06's gap of 1.9 eV, has (+2/+1) at 1.01 eV; (+1/0) at 1.07 eV. That puts (+2/+1) 0.87 eV and (+1/0) 0.82 eV below HSE06's conduction-band bottom. Not all of that study's levels are settled.", "At a charge of +2, its 2 nearest Zn (at first 1.97 Å away) move about 0.45 Å outwards, and its 2 nearest Cd (at first 2.18 Å away) move about 0.25 Å outwards. At a charge of +1, with one unpaired electron and 68% of the atoms' spin on two Cd and six O, its 2 nearest Zn (at first 1.97 Å away) move about 0.25 Å outwards, and its 2 nearest Cd (at first 2.18 Å away) move about 0.2 Å inwards. At a charge of 0, its 2 nearest Zn (at first 1.97 Å away) move about 0.05 Å inwards, and its 2 nearest Cd (at first 2.18 Å away) move about 0.35 Å inwards.", "No run was made at a negative charge, since the search stops where PBEsol shows no level of the defect's own for more electrons, so such a state isn't ruled out. Not every starting structure settled in the search for a distortion that traps an electron at a charge of +2, so a lower state at a charge of +1 may have been missed.", "The charge +1 is stable by only 0.01 eV, which is within this method's error, so it may not be stable at all. In our tests on nine oxides of Zn, Cd or main-group metals, DD-RSH-CAM's gap was always wider than the measured one, by 0.7 eV on average. So this gap may be too wide, and levels may lie nearer one edge or both than is given."]}, "run_times": {"this_property": ["Our DFT code, r²SCAN DFPT permittivity and Born charges with their ground state (10 atoms, 288 k-points, 1,944-point k-mesh for the density and further k-points of its own for the field's response): 7.4 min on 4 vCPUs (AMD EPYC 9R45).", "Our DFT code, RPA@r²SCAN dielectric matrix at one q-point with its ground state (10 atoms, 9 k-points, 1,130 empty bands, 150 eV screening cutoff): 55 s on 16 vCPUs (Intel Xeon).", "Our DFT code, DD-RSH-CAM single point (10 atoms, 144 k-points): 23 min on 16 vCPUs (AMD EPYC).", "Our DFT code, r²SCAN single point (10 atoms, 81 k-points): 4 s on 4 vCPUs (Intel Xeon 6975P-C).", "Our DFT code, HSE06 single point (10 atoms, 144 k-points): 15 min on 16 vCPUs (AMD EPYC).", "Our DFT code, r²SCAN single point with band energies (10 atoms, 243 k-points, bands at 4 k-points): 8 s on 4 vCPUs (AMD EPYC 9R45).", "Our DFT code, r²SCAN DFPT Γ-point phonons, permittivity and Born charges with their ground state (10 atoms, 288 k-points, 1,944-point k-mesh for the density and further k-points of its own for the field's response): 9.3 min on 4 vCPUs (Intel Xeon 6975P-C).", "pydefect, finite-size charge corrections, 10 runs: 2 to 3 s each on 4 vCPUs, summing to 24 s.", "Its runs, timed or not, include those on the perfect crystal, and the semilocal search for the defect's structures."]}}